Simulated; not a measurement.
{"formula": "Al2S3", "space_group": "Fddd", "property": "relaxed structure and formation energy", "method": {"name": "r²SCAN", "program": "dft", "known_error": "On compounds other than oxides and halides in our tests, it missed measured formation enthalpies by 0.06 eV per atom and volumes by 1.6% on average. Its competing phases and elements may have used any of our builds. Put on one zero, their energies agreed within 0.13 meV per atom in nine of ten, but about one magnetic run in fifty ended in another state."}, "notes": ["A learned potential took the relaxation's first steps, and DFT finished it. No distortion of lower symmetry was looked for, except any that an order of spins or orbitals brings, so the crystal may be unstable against one.", "The hull is built from a list of measured and predicted phases of these elements, in the same method. Most of those were relaxed by a learned potential and then loosely by DFT, which in a few left the potential's cell as it was.", "A label such as Al1 counts that element's sites, in the structure's order.", "The formation energy is relative to fcc Al and orthorhombic S₈.", "The gap in r²SCAN is typically 20 to 30% too narrow, by our tests."], "values": {"formation_energy_eV_per_atom": -1.188, "energy_above_hull_meV_per_atom": 56, "cohesive_energy_eV_per_atom": 4.4, "band_gap_eV": 2.02, "gap_is_direct": false, "least_direct_gap_eV": 2.23, "density_g_per_cm3": 2.78, "volume_Å3_per_atom": 17.91, "magnetic_order": "none", "dimensions_of_bonding": 3, "is_polar": false, "nearest_neighbours_Å": {"Al–S": 2.36}, "neighbours": {"Al1": "6 S (4 at 2.36 and 2 at 2.56 Å) [AlS₆ octahedron, angles 83 to 93°]", "Al2": "6 S (2 at 2.37, 2 at 2.44 and 2 at 2.48 Å) [AlS₆ octahedron, angles 87 to 94°]", "S1": "4 Al (2 at 2.36 and 2 at 2.48 Å)", "S2": "4 Al at 2.36 to 2.56 Å"}, "shortest_distances_of_other_pairs_Å": {"Al–Al": 3.24}, "lowest_mixture_of_other_formulas": [{"formula": "Al11S16", "space_group": "P-4m2", "share_of_atoms": 0.982, "formation_energy_eV_per_atom": -1.198, "structure_is_by_analogy": true}, {"formula": "S", "share_of_atoms": 0.018}], "energy_above_that_mixture_meV_per_atom": -11}, "measured": ["Measured on Al2S3 (P61): band gap 4.1 eV.", "Measured on Al2S3 (α, P61): band gap 4.1 eV (300 K).", "Measured on Al2S3 (P61): cohesive energy 4.59 eV per atom (heats of formation).", "Measured on Al2S3 (γ, ordered-vacancy wurtzite type, trigonal): density 2.36 g/cm³.", "Measured on Al2S3 (phase not stated): density 2.33 g/cm³ (single crystal, X-ray density, X-ray diffraction).", "Measured on Al2S3 (wurtzite, P63mc): density 2.55 g/cm³.", "Measured on Al2S3 (P61): formation enthalpy -724 kJ/mol (single crystal, 298 K)."], "structure": {"origin_choice": 2, "cell": {"a": 6.937, "b": 9.918, "c": 20.822}, "sites": [["Al", "16g", 0.125, 0.125, 0.0473], ["Al", "16g", 0.125, 0.125, 0.3749], ["S", "16e", 0.3725, 0.125, 0.125], ["S", "32h", 0.1178, 0.3625, 0.2049]], "relaxed_in": "r²SCAN", "before_relaxation": {"source": "a calculated one from the Open Quantum Materials Database", "space_group": "Fddd", "origin_choice": 2, "cell": {"a": 6.965, "b": 9.96, "c": 20.915}, "sites": [["Al", "16g", 0.125, 0.125, 0.0479], ["Al", "16g", 0.125, 0.125, 0.3745], ["S", "16e", 0.3736, 0.125, 0.125], ["S", "32h", 0.118, 0.3622, 0.2049]]}}, "notes_on_the_results": {"notes": ["Through its 6 S, Al1 shares edges with 8 Al, and corners with 2 Al (Al–S–Al 172°). Through its 6 S, Al2 shares edges with 7 Al, and corners with 4 Al (Al–S–Al 172 to 179°).", "The crystal lies 56 meV per atom above another structure of this formula, one from the Materials Project in space group I4_1/amd. That structure has a formation energy of −1.244 eV per atom and 18.6 Å³ per atom, and is listed with 40 atoms in its primitive cell. On its own mesh of k-points, that structure's gap is 2.1 eV in r²SCAN. The Materials Project or the COD lists a sample in that space group.", "No moments survive from a start with parallel spins.", "The band gap is indirect, from a point near k = (0, 0, 0.67) to the zone-boundary point k = (0, 1, 0). The least direct gap lies at Γ. Here k is in the reciprocal axes of the conventional cell."]}, "run_times": {"relaxation_and_ground_state": ["The learned potential PET-MAD, first guess at the structure, which DFT may not use (20 atoms): 11 s on 4 vCPUs (Intel Xeon).", "r²SCAN single point (20 atoms, 32 k-points, spin-polarised): 30 s on 4 vCPUs (Intel Xeon).", "r²SCAN single point (20 atoms, 135 k-points): 7 s on 16 vCPUs (Intel Xeon).", "r²SCAN relaxation (20 atoms, 32 k-points, 4 steps): 4 s on 16 vCPUs (Intel Xeon).", "r²SCAN single point with band energies (20 atoms, 32 k-points, bands at 47 k-points): 10 s on 16 vCPUs (Intel Xeon).", "r²SCAN single point with band energies, 2 runs (20 atoms, 32 k-points): 8 s (bands at 7 k-points) and 13 s (bands at 20 k-points) on 4 vCPUs (Intel Xeon).", "Together these used 9.7 vCPU-minutes."]}}